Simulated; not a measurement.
{"formula": "ZrP2S7", "space_group": "Fddd", "property": "band gap", "method": {"name": "HSE06, without phonons or spin–orbit coupling, but for the values that name the coupling", "program": "dft", "known_error": "In our tests on 150 semiconductors to which it gave 1 to 4 eV, HSE06 missed the measured gap by 0.3 eV on average, and was up to about 1 eV too narrow in ionic ones."}, "notes": ["HSE06's band edges were sought on its k-mesh, at points where the ground state's bands lie at or near their edges, and where its own levels pointed to a narrower gap. So a place that symmetry doesn't fix is usually taken from those bands, and is only rough.", "Coordinates of k are in the reciprocal axes of the conventional cell."], "structure": {"origin_choice": 2, "cell": {"a": 8.622, "b": 14.912, "c": 29.794}, "sites": [["Zr", "16g", 0.125, 0.125, 0.0152], ["P", "32h", 0.1294, 0.317, 0.182], ["S", "16f", 0.125, 0.4011, 0.125], ["S", "32h", 0.0318, 0.2836, 0.4242], ["S", "32h", 0.0751, 0.0039, 0.9474], ["S", "32h", 0.0889, 0.3441, 0.732]], "relaxed_in": "r²SCAN+rVV10", "starting_structure": "a calculated one from the Materials Project"}, "values": {"band_gap_eV": 2.51, "gap_type": "indirect", "valence_top_at": "near k = (0.33, 0.33, 0.11)", "conduction_bottom_at": "near k = (0.08, 1, 1)", "least_direct_gap_eV": 2.54, "least_direct_gap_at": "Γ", "band_gap_with_spin_orbit_eV": 2.5}, "ground_state": {"method": "r²SCAN+rVV10", "program": "dft", "energy_above_hull_meV_per_atom": 0, "band_gap_eV": 1.85, "magnetic_order": "none"}, "notes_on_the_results": {"notes": ["The gap with spin–orbit coupling is HSE06's, less the 0.01 eV that the coupling takes from the gap in r²SCAN on this structure."]}, "run_times": {"this_property": ["HSE06 single point with band energies (40 atoms, 9 k-points, bands at 3 k-points): 41 s on 32 vCPUs (AMD EPYC).", "r²SCAN single point (40 atoms, 15 k-points): 14 s on 4 vCPUs (AMD EPYC).", "r²SCAN single point (40 atoms, 48 k-points): 17 s on 16 vCPUs (AMD EPYC).", "r²SCAN single point with band energies, 3 runs (40 atoms, 15 k-points): from 13 s (bands at 10 k-points) to 29 s (bands at 43 k-points) on 16 vCPUs (AMD EPYC), summing to 61 s.", "r²SCAN+SOC single point with band energies (40 atoms, 15 k-points, with a search for the band edges over many further k-points): 72 s on 16 vCPUs (AMD EPYC).", "Together these used 63 vCPU-minutes.", "Of these, the runs added for a study of the band edges with spin–orbit coupling (methods run: r²SCAN, r²SCAN+SOC) used 41 vCPU-minutes.", "A calculation may also rest on runs that weren't added for it."]}}